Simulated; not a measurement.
{"formula": "La6Mg23Sb", "space_group": "Fm-3m", "property": "Bader charges", "method": {"name": "r²SCAN, with Bader's analysis of the density", "program": "our DFT code", "known_error": "In our tests on over 100 crystals, our DFT code's and VASP's mean charges of an element differed by 0.01 e in the median, and by about 0.3 e at most, in perchlorates, where our DFT code's match a calculation with all the electrons."}, "notes": ["Sites are numbered by element in the order of the structure's list, and are given only where an element's atoms differ by 0.05 e or more.", "A Bader charge is not an oxidation state: in a salt it's usually smaller, and in an alloy it also counts how the atoms share the space.", "Our own script averages the atoms' charges, and gives any maximum of the density on a bond between two like atoms of a non-metal or metalloid to those atoms.", "Electrons between the atoms, as in an electride, count as an atom's unless the density has a maximum there.", "The values leave out spin–orbit coupling."], "values": {"mean_charges_e": {"La": 1.08, "Mg": -0.21, "Sb": -1.74}, "charges_of_unlike_sites_e": {"Mg1": 0.57, "Mg2": 0.2, "Mg3": -0.12, "Mg4": -0.69}, "mean_basin_volumes_Å3": {"La": 29.6, "Mg": 25.0, "Sb": 42.4}}, "structure": {"cell": {"a": 14.712}, "sites": [["La", "24e", 0.2832, 0, 0], ["Mg", "4a", 0, 0, 0], ["Mg", "24d", 0, 0.25, 0.25], ["Mg", "32f", 0.1239, 0.1239, 0.1239], ["Mg", "32f", 0.328, 0.328, 0.328], ["Sb", "4b", 0.5, 0.5, 0.5]], "relaxed_in": "r²SCAN", "starting_structure": "a measured one from the Crystallography Open Database"}, "ground_state": {"method": "r²SCAN", "program": "our DFT code", "energy_above_hull_meV_per_atom": 0, "magnetic_order": "none"}, "run_times": {"this_property": ["Our DFT code, r²SCAN single point with Bader charges (30 atoms, 5×5×5 k-mesh): 23 s on 16 vCPUs (AMD EPYC)."]}}